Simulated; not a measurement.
{"formula": "Ir6Zn5Ge", "space_group": "Cmmm", "property": "optical response and colour of a metal", "method": {"name": "r²SCAN", "program": "dft", "known_error": "In our tests on 21 metals, its reflectance near 633 nm missed the measured one by 4 percentage points in the median, but by 19 to 28 in copper, TiN and AuAl₂, and in an earlier test by 38 in VN."}, "notes": ["The spectrum is that of independent particles, without local fields or spin–orbit coupling. The free electrons' damping isn't calculated, but taken as 0.1 eV. The transitions between bands are smeared by 0.1 eV, and their lifetimes, which would smooth peaks and dips, are left out.", "A reflectance is a flat surface's at normal incidence, and the colour is that of its mirror reflection in daylight. They and ε are means over polarisations. The film is free-standing and has that mean ε, and the sunlight is AM1.5G. The sphere is far smaller than the wavelength, and a value for a range is a mean over photon energy. The dip is the lowest clear local minimum from 390 to 750 nm, and its place is only rough.", "The lowest plasmon is taken as the first energy at which ε₁ rises through zero with an ε₂ under 2, or under 5 if that zero is sharp. The strongest peak of energy loss can lie far higher. Over 8 eV ε₁ often grazes zero, so the plasmon can be many eV wide, and another zero could have counted. Its energy hasn't been tested against measurement."], "values": {"unscreened_plasma_energy_of_free_electrons_eV": 6.87, "least_unscreened_plasma_energy_over_polarisations_eV": 6.63, "polarisation_of_plasmon_and_onset": "none, as they are those of the mean ε", "lowest_plasmon_eV": 20.08, "interband_onset_eV": null, "reflectance_percent": {"450 nm": 46, "550 nm": 43, "633 nm": 40, "650 nm": 40}, "permittivity_at_633_nm": {"ε1": 2.3, "ε2": 11}, "dip_in_reflectance": {"wavelength_nm": 650, "reflectance_percent": 40}, "interband_ε2": {"0.5 eV": 41, "0.75 eV": 20, "1 eV": 11, "1.25 eV": 7.3, "1.5 eV": 6.3, "2 eV": 11, "3 eV": 12, "5 eV": 5.8}, "colour_CIELAB": {"L*": 72, "a*": -2, "b*": -3, "C*": 4}, "sunlight_absorbed_by_an_opaque_piece_percent": 38, "daylight_through_a_10_nm_film_percent": 33, "width_of_hyperbolic_range_eV": 0.0, "absorption_of_a_small_sphere_in_water_um2_per_um3": {"400 to 700 nm": 17, "700 to 1350 nm": 8.8}, "mean_interband_ε2_from_800_to_2500_nm": 15}, "structure": {"cell": {"a": 4.249, "b": 12.755, "c": 6.01}, "sites": [["Ir", "4k", 0, 0, 0.2574], ["Ir", "8n", 0, 0.3373, 0.2513], ["Zn", "2b", 0.5, 0, 0], ["Zn", "4i", 0, 0.1674, 0], ["Zn", "4j", 0, 0.1727, 0.5], ["Ge", "2c", 0.5, 0, 0.5]], "relaxed_in": "r²SCAN", "starting_structure": "a calculated one from the Alexandria database"}, "ground_state": {"method": "r²SCAN", "program": "dft", "energy_above_hull_meV_per_atom": 8, "magnetic_order": "none"}, "notes_on_the_results": {"notes": ["The free electrons' plasma energy is 6.87 eV (7.0 along a, 6.6 along b and 7.0 along c). The mean ε₁ first rises through zero at 1.81 eV, but with an ε₂ of 9.0 that is too damped to count as a plasmon. The lowest zero that is sharp, or has little loss, is the plasmon at 20.08 eV.", "Up to 8 eV, the mean ε₂ of the transitions between bands has a local peak of 15 at 2.5 eV. It is already over 1 at 0.3 eV, the lowest energy that is looked at, so no onset is given. A clear window, in which it stays under 1 just above the plasmon, is looked for only where the plasmon lies under 5 eV.", "At 633 nm, depending on the polarisation, it reflects 40% along a, 41% along b and 38% along c, a contrast of 2 points by the unrounded values.", "Between 0.5 and 5 eV, a small sphere of it in water absorbs with its most prominent peak at 4.80 eV, where its cross-section for each volume is 62 μm² per μm³ and ε is −0.22 + 6.5i for the polarisation that absorbs most. The sphere's plasmon needs ε₁ near −3.5 and a small ε₂.", "From 3.82 eV to 3.97 eV, ε₁ is negative for one polarisation and positive for another, and that is the widest of several such stretches. But to count as hyperbolic it has to be larger in size than ε₂ in both, and no such range is 0.05 eV wide. Within that stretch it comes nearest at 3.87 eV, where ε is −0.03 + 11i along a, −0.39 + 11i along b and 0.36 + 11i along c."]}, "run_times": {"this_property": ["r²SCAN single point with independent-particle optics (12 atoms, 420 k-points, 171 bands, k·p interpolation between the k-points): 4.5 min on 4 vCPUs (AMD EPYC)."]}}